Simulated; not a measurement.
{"formula": "KLa(SO4)2·H2O", "space_group": "P3_221", "property": "effective masses", "method": {"name": "r²SCAN without spin–orbit coupling or phonons, as the bare bands' conductivity masses, averaged over each edge's carriers at 300 K", "program": "The DFT code and BoltzTraP2 26.3.1"}, "notes": ["A carrier's mass is the harmonic mean over directions.", "The distance to the next band is the least at one k-point, among the states within 0.1 eV of the edge.", "Values are capped at 50 mₑ. A heavier mass is only rough, and the interpolation's noise can make it far too light.", "The remaining notes are on the crystal's structure and ground state.", "The gap in r²SCAN is typically 20 to 30% too narrow, by our tests."], "caution": "Some of these results are doubtful; see the notes after them.", "values": {"electron_mass_mₑ": "over 50", "electron_masses_by_direction_mₑ": {"in the ab plane": "over 50", "along c": "over 50"}, "electron_density_of_states_mass_mₑ": "over 50", "conduction_bottom_at": "Γ", "distance_to_the_next_conduction_band_eV": 0.0, "hole_mass_mₑ": 12, "hole_masses_by_direction_mₑ": {"in the ab plane": 8.0, "along c": "over 50"}, "hole_density_of_states_mass_mₑ": 16, "effective_density_of_valence_states_at_300_K_per_cm3": 1.7e+21, "valence_top_at": "Γ", "distance_to_the_next_valence_band_eV": 0.0}, "structure": {"cell": {"a": 7.206, "c": 13.243}, "sites": [["K", "3a", 0.4488, 0, "2/3"], ["La", "3b", 0.4364, 0, "1/6"], ["H", "6c", 0.041, 0.955, 0.4576], ["S", "6c", 0.0043, 0.4418, 0.592], ["O", "3b", 0.0819, 0, "1/6"], ["O", "6c", 0.1143, 0.6239, 0.6631], ["O", "6c", 0.1197, 0.3689, 0.0102], ["O", "6c", 0.1376, 0.6132, 0.143], ["O", "6c", 0.1601, 0.4138, 0.5305]], "relaxed_in": "r²SCAN", "starting_structure": "a calculated one from the Materials Project"}, "ground_state": {"method": "r²SCAN", "program": "dft", "energy_above_hull_meV_per_atom": 8, "magnetic_order": "none"}, "notes_on_the_results": {"notes": ["Electrons, whose edge lies at Γ: 840 mₑ in the ab plane and 390 along c, with a harmonic mean of 610. Their density-of-states mass, with all bands and valleys, is 62 mₑ. At the edge's own wavevector, the next band lies 0.01 eV higher. Among the states within 0.1 eV of the edge, that vertical distance falls to zero.", "Holes, whose edge lies at Γ: 7.97 mₑ in the ab plane and 170 along c, with a harmonic mean of 11.7. Their density-of-states mass, with all bands and valleys, is 16.4 mₑ. At the edge's own wavevector, the next band lies 0.03 eV lower. Among the states within 0.1 eV of the edge, that vertical distance falls to zero.", "With spin–orbit coupling the conduction bottom is at K, so the electrons' masses may differ from these."], "on_the_method": {"known_error": "We have no test on bands as narrow as its electrons' and holes', whose masses depend strongly on the functional, and whose real carriers often hop as small polarons."}}, "run_times": {"this_property": ["r²SCAN single point with band energies, 5 runs (45 atoms, 36 k-points): from 13 s (bands at 1 k-point) to 6.5 min (bands at 320 k-points) on 16 vCPUs, summing to 12 min.", "BoltzTraP2, band interpolation and Boltzmann transport (45 atoms, 34 bands, 93 irreducible k-points): 8 s on 4 vCPUs (AMD EPYC).", "Together these used 3.1 vCPU-hours."]}}